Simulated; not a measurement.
{"formula": "Ba6Ru2ON6", "space_group": "R-3", "property": "Raman spectrum", "method": {"name": "harmonic modes at Γ, from force constants by displacements in r²SCAN", "program": "The DFT code, with our own scripts for the modes and their symmetries", "known_error": "In our tests on 8 metals, half of 23 measured Raman lines were met within 2.1%, but three were 13 to 15% off."}, "notes": ["Only a few kinds of bond are examined in naming a mode's motion, so it may also stretch others.", "The lines' areas aren't calculated.", "Scattering by magnons is left out.", "The k-points can move a metal's low modes far: in our tests a denser mesh raised one by half in one metal, and made a large imaginary one real in another.", "The remaining notes are on the crystal's structure and ground state.", "r²SCAN can give a metal moments that are too large, or that the real one lacks, and can choose the wrong order."], "caution": "Some of these results are doubtful; see the notes after them.", "structure": {"cell": {"a": 8.046, "c": 17.295}, "sites": [["Ba", "18f", 0.016, 0.4289, 0.7478], ["Ru", "6c", 0, 0, 0.2492], ["O", "3a", 0, 0, 0], ["N", "18f", 0.0088, 0.2301, 0.2478]], "relaxed_in": "r²SCAN", "starting_structure": "a calculated one, made by putting other elements into a structure from the Materials Project or the Crystallography Open Database and relaxing it with the learned potential PET-OMat"}, "values": {"lines_allowed_by_symmetry": 14, "strongest_line_cm-1": null, "strongest_line_percent_of_area": null, "strongest_line_efficiency_1e-9_per_cm_per_sr": null, "total_efficiency_1e-9_per_cm_per_sr": null, "lines": [{"frequency_cm-1": 46, "symmetry": "Eg", "kinetic_energy_and_motion": "Ba 98%"}, {"frequency_cm-1": 72, "symmetry": "Eg", "kinetic_energy_and_motion": "Ba 94%"}, {"frequency_cm-1": 84, "symmetry": "Ag", "kinetic_energy_and_motion": "Ba 96%"}, {"frequency_cm-1": 90, "symmetry": "Ag", "kinetic_energy_and_motion": "Ba 64%, Ru 31%"}, {"frequency_cm-1": 90, "symmetry": "Eg", "kinetic_energy_and_motion": "Ba 69%, Ru 27%"}, {"frequency_cm-1": 99, "symmetry": "Ag", "kinetic_energy_and_motion": "Ru 51%, Ba 40%; shifts RuN₃ groups"}, {"frequency_cm-1": 142, "symmetry": "Ag", "kinetic_energy_and_motion": "Ba 99%"}, {"frequency_cm-1": 148, "symmetry": "Eg", "kinetic_energy_and_motion": "Ru 38%, Ba 34%, N 29%; shifts RuN₃ groups"}, {"frequency_cm-1": 204, "symmetry": "Ag", "kinetic_energy_and_motion": "N 97%; turns RuN₃ groups"}, {"frequency_cm-1": 208, "symmetry": "Eg", "kinetic_energy_and_motion": "N 91%; turns RuN₃ groups"}, {"frequency_cm-1": 282, "symmetry": "Eg", "kinetic_energy_and_motion": "N 88%; bends RuN₃ groups"}, {"frequency_cm-1": 282, "symmetry": "Ag", "kinetic_energy_and_motion": "N 89%; bends RuN₃ groups"}, {"frequency_cm-1": 602, "symmetry": "Eg", "kinetic_energy_and_motion": "N 86%; stretches Ru–N antisymmetrically"}, {"frequency_cm-1": 759, "symmetry": "Ag", "kinetic_energy_and_motion": "N 100%; stretches Ru–N symmetrically"}], "optical_modes_by_where_symmetry_allows_them": {"Raman": "7Ag + 7Eg", "infrared": "7Au + 7Eu"}}, "ground_state": {"method": "r²SCAN", "program": "dft", "energy_above_hull_meV_per_atom": 0, "magnetic_order": "antiferromagnetic"}, "notes_on_the_results": {"notes": ["In r²SCAN the crystal has no gap, so any laser would be in resonance.", "A separate calculation of its harmonic spectrum, by frozen waves, found no imaginary mode at its own wavevectors.", "The remaining notes are on the crystal's structure and ground state.", "The ground state's Fermi level lies about 0.2 eV below a gap of about 0.6 eV, with 2 holes between them for every 30 atoms.", "The ground state leaves out spin–orbit coupling, which is strong on Ru, and can change or remove the moments, and with them the order and any gap."]}, "run_times": {"this_property": ["r²SCAN finite-difference Γ-point phonons with their ground state (30 atoms, 196 k-points, spin-polarised): 5.1 h on 16 vCPUs (Intel Xeon)."]}}